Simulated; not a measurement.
{"property": "binding energies and charge levels of a defect pair", "host": "silicon", "formula": "Si", "space_group": "Fd-3m", "defect": "Al on a site of Si next to S on a site of Si", "symbol": "Al_Si–S_Si", "method": "The defects' values and the gaps are calculated by DFT, and not measured. The main ones are the hybrid HSE06's, with r²SCAN's beside them where those were obtained. The program is the DFT code, a plane-wave PAW code, at 420 eV, with one mean-value k-point in each supercell. In every functional the cell is held at r²SCAN's lattice, and the host's sites and the distances between them are r²SCAN's. At each charge r²SCAN relaxed many starts in the small cell (sites, bonds made or broken, spins and random moves), and the best of those in the main cell. HSE06 then relaxed the best few at the charges that might be stable, with further starts where a carrier might settle on one atom. In the main cell the lowest states' energies add r²SCAN's change from that k-point to a 2×2×2 mesh. Charged cells have Kumagai and Oba's correction (Phys. Rev. B 89, 195205), by our own code, with the static permittivity. Band edges are the perfect crystal's in the same functional, a hybrid's from a coarse mesh plus r²SCAN's change to a fine one, and they aren't shifted to the measured gap. As a check of the size, r²SCAN's lowest structures were relaxed again in the large cell. There is no spin–orbit coupling, dispersion term or vibrational energy. Each run's spin is collinear and fixed. Open shells with no net spin were tried only on dangling bonds in a covalent crystal, or where some moments had turned over by themselves. Holes on separate anions were mostly tried only with parallel spins, so their net spin is undecided.", "known_error": "Against 60 measured levels of pairs, most of them in Si and none a deep one in an oxide, this method's HSE06 missed by 0.09 eV on average and by at most 0.42, so close levels or spins may be in the wrong order, and 14 of the 60 came out metastable or at or beyond a band's edge. Against 18 measured binding energies HSE06 missed by 0.21 eV on average and by at most 0.74, nearly always binding too strongly. Other functionals' values weren't checked against measurements. Levels in wide-gap oxides and nitrides are probably less sure, since they move with the share of exact exchange. The large cell moved about 95% of r²SCAN's levels and bindings by 0.09 eV or less, though it tends to move a layered host's further. Searching 61 defects again, with three times the random moves, found a lower state in HSE06 for 5 of them, by 0.2 to 0.5 eV, and at 7 of 183 stable charges.", "definitions": "The two parts are nearest neighbours of their kinds of site, and an interstitial lies beside its partner or on an atom beside it. A binding energy is the separate parts' energy less the pair's, so it's positive where they attract. At a fixed charge the parts share it in the cheapest way that their counted states allow, which may leave a hole (h⁺) or an electron (e⁻) to the crystal. At a given Fermi level each has its own stable charge, and electrons come and go at that level. A neutral defect is the lowest of its neutral state and its charged ones with their carriers given to the crystal, at the band's edge or self-trapped. Each charge has the lowest sites, shape and spin that were found for it, so a level may join states on unlike sites. Levels are thermodynamic. Stable charges, structures and unlabelled values are HSE06's. A level at or just beyond an edge is of a localised state, and may lie inside the real gap, above all where HSE06's is too narrow. Another functional's values are for the same charges, from its own valence band, and may lie outside its own gap. They're left out where no such state was obtained in it, or its lowest isn't counted. A state isn't counted if a carrier has over 30% of its weight spread on the far half of the atoms, so shallow, hydrogen-like levels are missing, and such a donor or acceptor shows as charged across the gap. Nor is one in which the host breaks down at an extreme charge, by joining its anions with more holes than the parts bring or by further atoms leaving their sites, though most that have a milder charge's shape do count, as do most pairs with v_O at +2. Such states weren't searched in full. A state's energy is its cell's less the perfect cell's, with its electrons exchanged at the valence band's top and no reservoir for its atoms. Its nearest atoms are in Å from its middle. An atom's moment is the spin in its share of the cell, which can be a neighbour's dangling bond's. A small v is a vacancy.", "notes_with_values_in_HSE06_unless_they_name_another_method": [], "band_gap_eV": {"HSE06": 1.14, "r2SCAN": 0.77}, "binding_energies": {"at_fixed_charge": [{"reaction": "Al_Si(-1) + S_Si(+2) → Al_Si–S_Si(+1)", "binding_eV": {"HSE06": 1.62, "r2SCAN": 1.59, "r2SCAN_in_the_large_cell": 1.58}}, {"reaction": "Al_Si(-1) + S_Si(+1) → Al_Si–S_Si(0)", "binding_eV": {"HSE06": 1.24, "r2SCAN": 1.22, "r2SCAN_in_the_large_cell": 1.23}}], "by_fermi_level_in_HSE06": [{"fermi_level": "the valence band's top", "reaction": "Al_Si(-1) + S_Si(+2) → Al_Si–S_Si(+1)", "binding_eV": {"HSE06": 1.62}}, {"fermi_level": "mid-gap", "reaction": "Al_Si(-1) + S_Si(+1) → Al_Si–S_Si(+1) + e⁻", "binding_eV": {"HSE06": 1.58}}, {"fermi_level": "the conduction band's bottom", "reaction": "Al_Si(-1) + S_Si(0) → Al_Si–S_Si(0) + e⁻", "binding_eV": {"HSE06": 1.01}}], "between_neutral_defects_in_HSE06": {"binding_eV": {"HSE06": 2.15}, "with_their_carriers_in_the_crystal": ["Al_Si(-1)"]}, "further_apart_in_r2SCAN": {"charge": 1, "about": "Some pairings beyond nearest neighbours, on the nearest pair's kinds of site, each relaxed once at its spin, with no search. A negative energy means that it's bound more strongly.", "pairings": [{"sites_apart_Å": 3.85, "energy_above_the_nearest_pair_eV": {"r2SCAN": 0.95}}, {"sites_apart_Å": 4.52, "energy_above_the_nearest_pair_eV": {"r2SCAN": 1.07}}, {"sites_apart_Å": 5.45, "energy_above_the_nearest_pair_eV": {"r2SCAN": 1.14}}]}}, "stable_charges_in_HSE06": [1, 0], "charge_transition_levels": [{"transition": "(+1/0)", "above_valence_band_eV": {"HSE06": 0.91, "r2SCAN": 0.58, "r2SCAN_in_the_large_cell": 0.57}, "below_conduction_band_in_HSE06_eV": 0.23}], "levels_at_or_just_beyond_an_edge_in_HSE06": [{"transition": "(0/-1)", "above_valence_band_eV": {"HSE06": 1.23, "r2SCAN": 0.89, "r2SCAN_in_the_large_cell": 0.84}, "below_conduction_band_in_HSE06_eV": -0.09}], "parts_alone": {"Al_Si": {"stable_charges_in_HSE06": [-1], "charge_transition_levels": []}, "S_Si": {"stable_charges_in_HSE06": [2, 1, 0], "charge_transition_levels": [{"transition": "(+2/+1)", "above_valence_band_eV": {"HSE06": 0.54, "r2SCAN": 0.22, "r2SCAN_in_the_large_cell": 0.22}, "below_conduction_band_in_HSE06_eV": 0.61}, {"transition": "(+1/0)", "above_valence_band_eV": {"HSE06": 0.91, "r2SCAN": 0.58, "r2SCAN_in_the_large_cell": 0.57}, "below_conduction_band_in_HSE06_eV": 0.24}]}}, "states": [{"method": "HSE06, with r²SCAN's change to the finer mesh in its energy", "charge": 1, "stable_for_fermi_levels_eV": [0.0, 0.91], "net_spin_μB": 0, "structure": "One Al lies on a 4-fold site of Si, with 3 Si at 2.41 to 2.42 Å and 1 S at 2.50 Å. One S lies on a 4-fold site of Si, with 3 Si at 2.38 Å and 1 Al at 2.50 Å. Those two atoms are 2.50 Å apart.", "energy_eV": {"HSE06": -167.765}, "of_which_Kumagai_Oba_correction_eV": 0.102, "nearest_atoms": ["Al -0.72 0.72 0.72", "S 0.72 -0.72 -0.72", "Si 2.05 -2.06 0.73", "Si -0.73 -2.06 -2.05", "Si 2.06 0.73 -2.06", "Si -2.09 2.09 -0.72", "Si 0.72 2.09 2.09", "Si -2.09 -0.72 2.09"]}, {"method": "HSE06, with r²SCAN's change to the finer mesh in its energy", "charge": 0, "stable_for_fermi_levels_eV": [0.91, 1.14], "net_spin_μB": 1, "structure": "One S lies on a 4-fold site of Si, with 3 Si at 2.29 to 2.79 Å and 1 Al at 2.43 Å. One Al lies on a 4-fold site of Si, with 3 Si at 2.41 to 2.43 Å and 1 S at 2.43 Å. Those two atoms are 2.43 Å apart. Its largest moments, in μB, are 0.41 on Si.", "energy_eV": {"HSE06": -166.853}, "of_which_Kumagai_Oba_correction_eV": 0, "nearest_atoms": ["S 0.67 -0.67 -0.76", "Al -0.67 0.67 0.76", "Si -0.71 -2.02 -1.99", "Si 2.03 0.70 -1.98", "Si -2.06 2.07 -0.62", "Si 0.75 2.03 2.17", "Si -2.03 -0.74 2.18", "Si 2.22 -2.19 0.99"]}, {"method": "HSE06, with r²SCAN's change to the finer mesh in its energy", "charge": -1, "stable_for_fermi_levels_eV": null, "net_spin_μB": 0, "structure": "One S lies on a 4-fold site of Si, with 3 Si at 2.42 to 2.45 Å and 1 Al at 2.44 Å. One Al lies on a 4-fold site of Si, with 3 Si at 2.42 Å and 1 S at 2.44 Å. Those two atoms are 2.44 Å apart.", "energy_eV": {"HSE06": -165.62}, "of_which_Kumagai_Oba_correction_eV": 0.082}], "search": {"charges_tried": [-3, -2, -1, 0, 1, 2, 3], "r2SCAN_relaxations_in_the_small_cell": 377, "r2SCAN_relaxations_in_the_main_cell": 13, "HSE06_relaxations": 4}, "host_crystal": {"lattice": "relaxed in r²SCAN", "primitive_cell_Å": ["0.0000 2.7221 -2.7221", "-2.7221 -2.7221 0.0000", "0.0000 2.7221 2.7221"], "atoms_Å": ["Si -2.0415 0.6805 -2.0416", "Si -0.6805 2.0416 2.0416"], "static_permittivity_in_r2SCAN_xx_yy_zz": [11.7, 11.7, 11.7], "supercells": {"small": {"atoms": 64, "nearest_image_Å": 10.9}, "main": {"atoms": 216, "nearest_image_Å": 16.3, "matrix": [[-3, -6, -3], [-3, 0, 3], [-3, 0, -3]], "k_point": [0.23, -0.23, -0.25]}, "large": {"atoms": 512, "nearest_image_Å": 21.8}}}, "run_times": ["search of many r²SCAN relaxations, four at a time, in the small cell, 11 runs (64 atoms): 233 to 1,228 s each on 16 vCPUs (AMD EPYC).", "r²SCAN relaxation, in the main cell, 17 runs: 70 to 443 s each on 8 vCPUs (AMD EPYC, Intel Xeon).", "HSE06 band edges, in the primitive cell (2 atoms): 7 s on 32 vCPUs (AMD EPYC).", "r²SCAN band edges, in the primitive cell, 2 runs (2 atoms): 6 to 14 s each on 32 vCPUs (AMD EPYC).", "HSE06 relaxation, in the main cell, 5 runs: 7 to 17 s each on one H100.", "r²SCAN single point, in the main cell on 2×2×2 k-points, 12 runs: 87 to 298 s each on 16 vCPUs (AMD EPYC).", "r²SCAN single point, in the main cell, 4 runs: 57 to 141 s each on 8 vCPUs (AMD EPYC).", "r²SCAN relaxation, in the large cell: 113 s on 32 vCPUs (AMD EPYC).", "r²SCAN relaxation, in the large cell, 3 runs: 9 to 16 s each on one H100."]}